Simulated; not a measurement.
{"formula": "Zn2GaO2N", "space_group": "Cmc2_1", "property": "point defect", "of": {"defect": "Ni on Zn's site"}, "method": {"name": "HSE06 supercell at one k-point, with the atoms held where r²SCAN left them after a search in PBEsol, and corrected for its size", "program": "VASP 6.6.1, with our DFT code for the band gap and the permittivities, and pydefect 0.10.1 for the correction", "known_error": "Twelve levels of V to Ni in five semiconductors, none an oxide or halide, lay 0.2 eV too near the valence band on average and up to 0.75."}, "notes": ["Charges from +4 to −2 were calculated, in a supercell of 72 atoms whose images lie 9.6 Å apart. There, at one mean-value k-point, away from Γ, VASP relaxed 35 defect structures with PBEsol, and then, with r²SCAN, the best at each charge that the defect held. A relaxation stops, often at its first step in the second functional, once it is predicted to gain under 4 meV more in the first or 8 meV in the second, and that gain is counted. One that runs out of steps may have up to 50 meV left. The size correction (after Kumagai and Oba) uses a static permittivity of 9.2 to 10.6 by axis.", "VASP then ran HSE06 on five of the defect's structures and on the perfect cell, with the atoms held. Those are the states that were stable in r²SCAN or might become so, with any other spin that lay lowest in PBEsol but that neither of the two could hold, and the hybrid hasn't tested any other charge. The valence-band top is the perfect cell's highest level, moved by r²SCAN's step from its k-point to the true top, and the gap of 2.6 eV is HSE06's by our DFT code.", "Where Ni has a partly filled d or f shell, its levels are less sure, since its structures and spins come from semilocal functionals, and a hybrid too can misplace such a shell.", "An electron that might trap itself beside it wasn't sought. Only the nearest neighbours are listed, so longer bonds may be left out.", "The remaining notes are on the crystal's structure and ground state.", "The gap of an oxide of Zn, Cd, In or tetravalent Sn in r²SCAN is often half the real one."], "caution": "Some of these results are doubtful; see the notes after them.", "structure": {"cell": {"a": 9.607, "b": 5.59, "c": 5.229}, "sites": [["Zn", "8b", 0.1613, 0.1707, 0], ["Ga", "4a", 0, 0.3443, 0.4941], ["O", "8b", 0.1602, 0.1729, 0.6118], ["N", "4a", 0, 0.3433, 0.1331]], "relaxed_in": "r²SCAN", "starting_structure": "a calculated one from the Alexandria database"}, "values": {"host_band_gap_eV": 2.64, "stable_charges": [1, 0], "further_charges_may_be_stable": true, "transition_levels": [{"charges": "+1/0", "above_valence_band_eV": 0.69, "below_conduction_band_eV": 1.95}]}, "ground_state": {"method": "r²SCAN", "program": "our DFT code", "energy_above_hull_meV_per_atom": 18, "magnetic_order": "none"}, "notes_on_the_results": {"notes": ["As the Fermi level rises through the gap, the defect's charge goes from +1 to 0. (+1/0) lies 0.69 eV above the valence-band top and 1.95 eV below the conduction-band bottom. No negative state was found to be stable in the gap.", "Counting from the valence-band top, the study from r²SCAN's energies, in the same gap, has (+1/0) at 1.18 eV.", "At a charge of 0, with two unpaired electrons and 90% of the atoms' spin on one Ni, it has 1 N at 1.96 Å and 3 O at 1.99 to 2.03 Å, where Zn had 1 N at 1.95 Å and 3 O at 2.02 Å. At a charge of +1, with three unpaired electrons and 70% of the atoms' spin on one Ni, it has 1 N at 1.87 Å and 3 O at 1.94 Å, where Zn had 1 N at 1.95 Å and 3 O at 2.02 Å.", "In HSE06 some of the charge is in a band at a charge of +2 and −2, so those are left out.", "At a charge of +4 the run of a structure that isn't among the stable ones in r²SCAN didn't finish soundly, and is left out.", "HSE06 often makes so wide a gap too narrow, by a few tenths of an eV or, in the widest, by over 2 eV, so levels may lie further from one edge or both than is given, and one just inside the true gap may be missed."]}, "run_times": {"this_property": ["Our DFT code, r²SCAN single point (12 atoms, 72 k-points): 18 s on 4 vCPUs (AMD EPYC 7R43).", "Our DFT code, HSE06 single point (12 atoms, 64 k-points): 21 s on 16 vCPUs (AMD EPYC).", "Our DFT code, r²SCAN single point with band energies (12 atoms, 126 k-points, bands at 4 k-points): 10 s on 4 vCPUs (Intel Xeon Platinum 8375C).", "Our DFT code, r²SCAN DFPT Γ-point phonons, permittivity and Born charges with their ground state (12 atoms, 5×5×5 k-mesh, further k-points of its own for the field's response): 4.1 min on 4 vCPUs (Intel Xeon Platinum 8488C).", "pydefect, finite-size charge corrections, 41 runs: 2 to 4 s each on 4 vCPUs, summing to 1.7 min.", "Its runs, timed or not, include those on the perfect crystal, and the semilocal search for the defect's structures."]}}